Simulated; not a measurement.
{"formula": "Ba7PdBi2O2", "space_group": "I4/mmm", "property": "plasma frequency and Fermi velocity", "method": {"name": "r²SCAN+rVV10", "program": "The DFT code and BoltzTraP2 26.3.1", "known_error": "In our tests on 28 metals, its plasma frequencies missed the measured ones by 13% in the median and were mostly too high, most of all in the magnets Fe and FeSn, at 1.7 and 2.6 times the measured."}, "notes": ["BoltzTraP2 interpolated the bands from 157 irreducible k-points. The sums over the Fermi surface are at 300 K, without spin–orbit coupling. The plasma frequency is Drude's, unscreened. All electrons are taken to have one mean free path λ, which isn't calculated. Correlations that make electrons heavier are left out.", "These are the figures of the magnetic order that is given, and can change much with that order."], "caution": "The crystal's structure or ground state is in some doubt; see the notes after the results.", "values": {"plasma_frequency_eV": 1.52, "rms_fermi_velocity_1e5_m_per_s": 2.79, "resistivity_times_mean_free_path_1e-16_ohm_m2": 67.0, "lowest_plasma_frequency_eV": 0.48, "highest_plasma_frequency_eV": 1.83, "resistivity_times_mean_free_path_along_best_axis_1e-16_ohm_m2": 47.3, "resistivity_times_mean_free_path_along_worst_axis_1e-16_ohm_m2": 396, "spin_polarisation_of_current_percent": 14}, "structure": {"cell": {"a": 5.311, "c": 28.861}, "sites": [["Ba", "2a", 0, 0, 0], ["Ba", "4e", 0, 0, 0.1981], ["Ba", "8g", 0, 0.5, 0.0912], ["Pd", "2b", 0, 0, 0.5], ["Bi", "4e", 0, 0, 0.3218], ["O", "4e", 0, 0, 0.0944]], "relaxed_in": "r²SCAN+rVV10", "starting_structure": "a calculated one from the Alexandria database"}, "ground_state": {"method": "r²SCAN+rVV10", "program": "dft", "energy_above_hull_meV_per_atom": 77, "magnetic_order": "ferromagnetic", "kind_of_order_is_decided_in_this_method": false}, "notes_on_the_results": {"notes": ["The plasma frequency is 1.83 eV in the ab plane and 0.48 along c, with a root mean square of 1.52.", "The resistivity times λ is 47.3 × 10⁻¹⁶ Ω m² in the ab plane and 396 along c, with a harmonic mean of 67.0.", "The mean plasma frequency is 1.14 eV for the majority spin and 1.00 eV for the minority spin, which add in squares. In these sums the two spins have 0.29 and 0.10 states per eV and atom, with root-mean-square velocities of 2.43 and 3.62 × 10⁵ m/s. With one relaxation time, the current's spin polarisation is 14%, in favour of the majority spin.", "The remaining notes are on the crystal's structure and ground state.", "The magnetic order is undecided, since no order with opposed spins was tried. DFT often gives a metal weak moments that the real one lacks, so this one's may not be real."]}, "run_times": {"this_property": ["r²SCAN+rVV10 single point with band energies, 5 runs (12 atoms, 256 k-points, spin-polarised): from 19 s (bands at 30 k-points) to 1.9 min (bands at 320 k-points) on 16 vCPUs, summing to 4.5 min.", "BoltzTraP2, band interpolation and Boltzmann transport, 3 runs (12 atoms): from 3 s (9 bands, 30 irreducible k-points) to 4 s (10 bands, 157 irreducible k-points) on 4 vCPUs (AMD EPYC), summing to 10 s.", "Together these used 73 vCPU-minutes."]}}